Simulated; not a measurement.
{"formula": "KNbWO6", "space_group": "Ima2", "property": "orbital make-up of the electronic states", "method": {"name": "r²SCAN, with Löwdin's projections of the states", "program": "our DFT code", "known_error": "In our tests on 61 crystals, our DFT code and VASP agreed within 0.05 eV on a centre and 1 point on a share nine times in ten, but another choice of orbitals often changes a share by 10 to 60% of itself, and typically moves a centre by 0.1 eV, or by 0.3 for an early metal's d and 0.7 for a metal's p."}, "notes": ["Our DFT code projects the states on free atoms' orbitals, made orthogonal by Löwdin's method, and our own script averages over energy, so counts and shares are approximate.", "A shell's centre is the mean energy of the middle 80% of its filled states, over all its element's atoms, and its marks are the means around their 10% and 90% points. Its count includes its share of the bonds, so a formally empty shell has one too.", "What a shell has below the lowest energy that is counted, as in the 2s bands of N, O and F, is left out, so its count can be short.", "Energies are from the valence-band top, and states are counted down to −12 eV, or −17 for K 3p. A shell may have gaps between its marks, so its centre is a mean and needn't be a level. Weight in a distant band can pull a mark far out, and the centre too.", "The shares of the highest filled and the lowest empty state are means over any states that are degenerate with them. Those within 0.3 eV can differ, since a flatter band nearby can outweigh that state.", "The rest of the states lies in shells that aren't named, such as most elements' outer s, or in no orbital, as between the atoms. Most metals' empty p shells aren't projected on, so their neighbours' counts and shares take in part of that weight.", "These states are calculated without spin–orbit coupling, which would split W 5d.", "The remaining notes are on the crystal's structure and ground state.", "In a wide-gap oxide of Ti, V, Nb, Ta, Mo or W, the gap in r²SCAN is typically 0 to 15% below the measured edge of absorption, by our tests.", "With spin–orbit coupling a gap in r²SCAN is usually too narrow, so it needn't be nearer the real one than the gap without."], "caution": "The crystal's structure or ground state is in some doubt; see the notes after the results.", "structure": {"cell": {"a": 7.332, "b": 10.204, "c": 7.603}, "sites": [["K", "4b", 0.25, 0.1635, 0], ["Nb", "4a", 0, 0, 0.3838], ["W", "4b", 0.25, 0.7521, 0.6549], ["O", "4b", 0.25, 0.067, 0.3584], ["O", "4b", 0.25, 0.6815, 0.369], ["O", "8c", 0.0676, 0.6295, 0.6822], ["O", "8c", 0.0697, 0.63, 0.0498]], "relaxed_in": "r²SCAN", "starting_structure": "a calculated one from the Materials Project"}, "values": {"filled_shells": {"K 3p": {"electrons_per_atom": 6.0, "centre_eV": -11.54, "lower_mark_eV": -11.6, "upper_mark_eV": -11.5}, "Nb 4d": {"electrons_per_atom": 2.5, "centre_eV": -3.27, "lower_mark_eV": -5.1, "upper_mark_eV": -1.4}, "W 5d": {"electrons_per_atom": 3.0, "centre_eV": -3.97, "lower_mark_eV": -5.3, "upper_mark_eV": -2.0}, "O 2p": {"electrons_per_atom": 4.9, "centre_eV": -2.07, "lower_mark_eV": -4.7, "upper_mark_eV": -0.3}}, "shares_within_0.3_eV_of_the_valence_band_top_percent": {"O 2p": 97, "Nb 4d": 1, "W 5d": 1, "the rest": 2}, "shares_within_0.3_eV_of_the_conduction_band_bottom_percent": {"W 5d": 38, "Nb 4d": 35, "O 2p": 22, "the rest": 5}, "shares_of_the_highest_filled_state_percent": {"O 2p": 98, "W 5d": 1, "the rest": 1}, "shares_of_the_lowest_empty_state_percent": {"W 5d": 40, "Nb 4d": 31, "O 2p": 23, "the rest": 6}}, "ground_state": {"method": "r²SCAN", "program": "our DFT code", "energy_above_hull_meV_per_atom": 0, "magnetic_order": "none"}, "notes_on_the_results": {"notes": ["The highest energy at which K 3p holds most of the states is −11.49 eV, and the next band begins 5.90 eV above that.", "The remaining notes are on the crystal's structure and ground state.", "The crystal's relaxation moved far from the starting structure."]}, "run_times": {"this_property": ["Our DFT code, r²SCAN single point with density of states (18 atoms, 5×5×5 k-mesh, 10×10×10 k-mesh for the density of states): 2.2 min on 16 vCPUs (Intel Xeon)."]}}